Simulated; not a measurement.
{"formula": "Li3Cu4F12", "space_group": "Im-3", "property": "orbital make-up of the electronic states", "method": {"name": "r²SCAN, with Löwdin's projections of the states", "program": "our DFT code", "known_error": "In our tests on 61 crystals, our DFT code and VASP agreed within 0.05 eV on a centre and 1 point on a share nine times in ten, but another choice of orbitals often changes a share by 10 to 60% of itself, and typically moves a centre by 0.1 eV, or by 0.3 for an early metal's d and 0.7 for a metal's p."}, "notes": ["Our DFT code projects the states on free atoms' orbitals, made orthogonal by Löwdin's method, and our own script averages over energy, so counts and shares are approximate.", "A shell's centre is the mean energy of the middle 80% of its filled states, over all its element's atoms, and its marks are the means around their 10% and 90% points. Its count includes its share of the bonds, so a formally empty shell has one too.", "What a shell has below the lowest energy that is counted, as in the 2s bands of N, O and F, is left out, so its count can be short.", "Energies are from the Fermi level, and states are counted down to −12 eV. A shell may have gaps between its marks, so its centre is a mean and needn't be a level. Weight in a distant band can pull a mark far out, and the centre too.", "Densities of states are of both spins, and are converged to about 5%, except beside narrow peaks and in dips. Those at the Fermi level are averaged over about 0.1 eV, so beside a steep edge they take in its tail.", "The rest of the states lies in shells that aren't named, such as most elements' outer s, or in no orbital, as between the atoms. Most metals' empty p shells aren't projected on, so their neighbours' counts and shares take in part of that weight.", "The remaining notes are on the crystal's structure and ground state.", "Without a U, r²SCAN can turn an insulating oxide or halide with moments into a metal.", "r²SCAN can give a metal moments that are too large, or that the real one lacks, and can choose the wrong order."], "caution": "The crystal's structure or ground state is in some doubt; see the notes after the results.", "values": {"filled_shells": {"Cu 3d": {"electrons_per_atom": 9.0, "centre_eV": -3.01, "lower_mark_eV": -5.8, "upper_mark_eV": -1.3}, "F 2p": {"electrons_per_atom": 5.7, "centre_eV": -4.44, "lower_mark_eV": -6.4, "upper_mark_eV": -2.3}}, "states_at_the_fermi_level_per_eV_per_atom": 0.26, "mean_states_per_eV_per_atom_in_ranges_from_the_fermi_level": {"−1.5 to 0 eV": 0.19, "−0.3 to 0 eV": 0.31, "0 to 0.3 eV": 0.22, "0 to 1.5 eV": 0.18}, "shares_at_the_fermi_level_percent": {"Cu 3d": 77, "F 2p": 20, "the rest": 4}, "states_at_the_fermi_level_per_eV_per_atom_of_its_element": {"Cu 3d": 0.93, "F 2p": 0.081}}, "structure": {"cell": {"a": 7.412}, "sites": [["Li", "6b", 0, 0.5, 0.5], ["Cu", "8c", 0.25, 0.25, 0.25], ["F", "24g", 0, 0.1868, 0.3131]], "relaxed_in": "r²SCAN", "starting_structure": "a calculated one from the Alexandria database"}, "ground_state": {"method": "r²SCAN", "program": "our DFT code", "energy_above_hull_meV_per_atom": 37, "magnetic_order": "ferromagnetic", "kind_of_order_is_decided_in_this_method": false}, "notes_on_the_results": {"notes": ["Within 1.5 eV of the Fermi level the density of states, per eV and atom and averaged over about 0.1 eV, is highest (0.31) at −0.15 eV. It stays above half of that from −0.53 to +1.13 eV. Within 1.5 eV of the Fermi level it is lowest (0.000) at the upper end of that range.", "The remaining notes are on the crystal's structure and ground state.", "The magnetic order is undecided, since the lowest states are too close to rank with confidence.", "The Cu ions lie on a symmetry axis and, by a rough count from the net moment, may have their d level partly filled, and no run started from a Jahn–Teller distortion that alternates from ion to ion. So r²SCAN could have missed a gap that needs such a distortion, or an order of the orbitals or charges."]}, "run_times": {"this_property": ["Our DFT code, r²SCAN single point with density of states (19 atoms, 7×7×7 k-mesh, 13×13×13 k-mesh for the density of states, spin-polarised): 56 s on 16 vCPUs (Intel Xeon)."]}}